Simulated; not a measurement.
{"formula": "La3Au2Sn4", "space_group": "C2/m", "property": "Mössbauer parameters", "of": {"nucleus": "119Sn"}, "method": {"name": "r²SCAN", "program": "dft", "known_error": "In our tests its isomer shifts missed 27 measured ones by 0.12 mm/s on average, and its splittings were typically a quarter off, and too large for tin(II)."}, "notes": ["The parameters are for atoms at rest. Velocities are for the γ ray of 23.87 keV. The splitting has the sign of eQVzz, for the excited level's tabulated quadrupole moment Q of −132 mb (Stone, IAEA, INDC(NDS)-0833, 2021). A site's number counts its element's sites in the structure's order.", "The isomer shift is against CaSnO₃ or SnO₂, from the density at the nucleus by a straight line that is fitted to the measured shifts of 27 sites. How well it ranks similar crystals hasn't been tested.", "Spin–orbit coupling is left out, which can move the gradients at and beside Au and Sn. In our tests it moved some heavy elements' by next to nothing, and Bi's in Bi₂Se₃ by over half.", "Where the asymmetry is near 1, the signs and Vzz's axis say little."], "values": {"sites": {"Sn1": {"isomer_shift_mm_per_s": 1.81, "quadrupole_splitting_mm_per_s": -0.86, "Vzz_1e21_V_per_m2": 10.3, "asymmetry": 0.3, "Vzz_axis": "towards a neighbouring Sn"}, "Sn2": {"isomer_shift_mm_per_s": 1.9, "quadrupole_splitting_mm_per_s": 1.3, "Vzz_1e21_V_per_m2": -13.9, "asymmetry": 0.93, "Vzz_axis": "at 70° to its shortest bond (to Au)"}}, "mean_isomer_shift_mm_per_s": 1.86}, "structure": {"cell": {"a": 12.104, "b": 4.705, "c": 9.147, "beta": 102.99}, "sites": [["La", "2a", 0, 0, 0], ["La", "4i", 0.3406, 0, 0.3347], ["Au", "4i", 0.4194, 0, 0.7411], ["Sn", "4i", 0.0772, 0, 0.4014], ["Sn", "4i", 0.2708, 0, 0.9211]], "relaxed_in": "r²SCAN", "starting_structure": "a guess, made by putting other elements into a known structure and scaling its cell"}, "ground_state": {"method": "r²SCAN", "program": "dft", "energy_above_hull_meV_per_atom": 19, "magnetic_order": "none"}, "notes_on_the_results": {"notes": ["By Löwdin's projections, Sn1's valence shell holds 1.41 s and 3.10 p electrons, of which the p orbital along the axis of Vzz holds 0.90 electrons, and the two across it 1.10 each on average; Sn2's valence shell holds 1.39 s and 2.98 p electrons, of which the p orbital along the axis of Vzz holds 1.15 electrons, and the two across it 0.91 each on average. These counts move charge from anions to cations, so they compare only between sites with like neighbours, and to about 0.03 electron. In our tests such counts followed large changes of a gradient, but not always those of about 10%. In a few test crystals an s electron was worth about +3.6 mm/s of shift, and a p electron −0.4."]}, "run_times": {"this_property": ["r²SCAN single point with electric field gradients, 2 runs (9 atoms): 20 s (768 k-points) and 40 s (1,620 k-points) on 16 vCPUs (AMD EPYC).", "r²SCAN single point (9 atoms, 384 k-points): 13 s on 16 vCPUs (AMD EPYC).", "Together these used 19 vCPU-minutes."]}}